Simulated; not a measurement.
{"formula": "C24H20BCs", "space_group": "I-42m", "property": "lattice thermal conductivity", "of": {"temperature_K": 300}, "method": {"name": "the phonons' Boltzmann equation with three-phonon, four-phonon and isotope scattering, and wave-like tunnelling between branches, on forces from r²SCAN+rVV10", "program": "The DFT code, phono3py 4.13 and FourPhonon 1.3, with our own scripts for the force constants", "known_error": "In our tests near 300 K, some in PBEsol, crystals that were too anharmonic for this method or had imaginary modes came out at 0.3 to 4 times the measured value."}, "notes": ["An element's sites are numbered in the order in which the structure lists them.", "Wavevectors q are in the reciprocal axes of the conventional cell.", "The remaining notes are on the crystal's structure and ground state.", "The gap in r²SCAN+rVV10 is typically 20 to 30% too narrow, by our tests."], "caution": "Some of these results are doubtful; see the notes after them.", "values": {"conductivity_W_per_m_K": null}, "structure": {"cell": {"a": 11.036, "c": 8.295}, "sites": [["Cs", "2a", 0, 0, 0], ["B", "2b", 0, 0, 0.5], ["C", "8i", 0.0829, 0.0829, 0.3785], ["C", "8i", 0.2116, 0.2116, 0.1347], ["C", "16j", 0.0408, 0.1933, 0.3154], ["C", "16j", 0.1032, 0.2568, 0.1963], ["H", "8i", 0.2408, 0.2408, 0.5393], ["H", "16j", 0.0447, 0.2295, 0.6418], ["H", "16j", 0.0662, 0.341, 0.1496]], "relaxed_in": "r²SCAN+rVV10", "starting_structure": "a measured one from the Crystallography Open Database"}, "ground_state": {"method": "r²SCAN+rVV10", "program": "dft", "energy_above_hull_meV_per_atom": 133, "magnetic_order": "none"}, "notes_on_the_results": {"notes": ["The conductivity isn't settled, since the calculation gives its phonons a mean width of 9.5% of their frequencies, which is too wide for the method, whose limit is 8%. That width may be the method's error, since the crystal has stiff bonds, with phonons up to 3164 cm⁻¹, and where such bonds swing, as in a molecular ion, this method can overstate four-phonon scattering. Without four-phonon scattering, whose calculated rates are unsure once they are so high, the mean width would be 2.4%. The fitted force constants give no imaginary phonon.", "Much of the heat would pass by tunnelling between modes, which this method overestimates in a crystal of weakly bound layers, chains or molecules. The solution itself came to 1.13 W/(m K), as a mean over directions. That and the figures below may be far off, and count as no values. In our tests, crystals that were too anharmonic mostly came out at 0.4 to 0.9 times their measured conductivities, but CuI at 4 times. The force constants were fitted to the forces in 36 randomly displaced supercells, with Born charges found by perturbation theory with r²SCAN.", "By direction, the solution came to 1.18 W/(m K) in the plane of a and b, and 1.04 along c. The lowest isn't settled, since much of it is tunnelling between modes, which this method overestimates across weakly bound layers or chains. The middle principal value, 1.18, may be too high, since 86% of it is tunnelling between modes, which this method overestimates across weakly bound chains or molecules.", "The heat capacity is 1.28 MJ/(m³ K). In displacements as large as classical thermal motion's, the cubic forces are 12% of the harmonic ones. The strongest bonds set that figure, which says little of a loosely held atom. Over all the modes, most of which carry little heat, the phonons' widths are on average 9.5% of their frequencies, and would be 2.4% without four-phonon scattering. Four-phonon collisions make 27% of the scattering of those that carry the heat.", "Half of the heat is carried by phonons below 31 cm⁻¹, and nine tenths below 98, in a spectrum that reaches 3164 and whose widest gap runs from 1603 to 3125. Half is carried by free paths of over 5.5 nm, in modes that hold 1.0% of the heat capacity. Half is carried by phonons that are faster than 2.0 km/s, and half by those that live longer than 3.0 ps. These medians follow whichever modes still carry the heat, so more scattering can raise them.", "By frequency, in steps of 20 cm⁻¹ from zero, the shares of the heat are 7, 55, 15, 3, 13, 3 and 1%, with 4% above 140. By branch, counted from the lowest at each wavevector, the first 6 carry 12, 24, 31, 4, 5 and 4%, and the other 132 together 21%.", "These are the 8 modes with the largest shares of the heat on this mesh of 90 wavevectors, each with its number of equivalent wavevectors, its frequency, speed and lifetime, and their joint share: branch 3 at q = (1/3, 0, 0), ×4, 29 cm⁻¹, 2.4 km/s, 5.3 ps, 9.4%; branch 2 at q = (1/3, 1/3, 1/5), ×8, 31 cm⁻¹, 2.1 km/s, 4.0 ps, 7.6%; branch 2 at q = (1/3, 0, 0), ×4, 24 cm⁻¹, 2.1 km/s, 5.2 ps, 6.8%; branch 3 at q = (0, 0, 1/5), ×2, 30 cm⁻¹, 3.6 km/s, 4.6 ps, 6.7%; branch 3 at q = (1/3, 0, 1/5), ×8, 35 cm⁻¹, 2.2 km/s, 2.8 ps, 6.4%; branch 2 at q = (1/3, 0, 1/5), ×8, 26 cm⁻¹, 1.6 km/s, 4.2 ps, 5.3%; branch 1 at q = (1/3, 1/3, 0), ×4, 16 cm⁻¹, 0.93 km/s, 13 ps, 2.8%; branch 1 at q = (1/3, 0, 0), ×4, 12 cm⁻¹, 1.3 km/s, 5.4 ps, 2.7%. The modes nearest Γ also stand for the longer waves that the mesh misses, so their shares, and those of the lowest frequencies, depend on the mesh. The four-phonon rates are sampled at random, so the lifetime and share of a mode that is scattered mostly that way can be far off.", "It would be 17% higher without four-phonon scattering, the same with one isotope of each element, and the same by relaxation times. Tunnelling between modes gives 78% of it, or 0.89 W/(m K), which is left out of the shares of the heat above. Our own correction for the longest sound waves, which phono3py's mesh samples poorly, gives 4% of the conductivity. In grains of 100 nm, whose walls scatter every phonon, it is 1.11 W/(m K), or 98% as much. That includes 0.89 W/(m K) of tunnelling, which was calculated again with the walls' scattering added to the modes' widths. Of the heat in those grains, tunnelling aside, half is carried below 35 cm⁻¹ and nine tenths below 98, and the lowest three branches carry 65%. Tunnelling isn't calculated again for the mean values without four-phonon scattering and with one isotope of each element, but is held at 0.89 W/(m K).", "By the fitted force constants, the lowest optical mode at Γ is 59 cm⁻¹, moving the atoms mostly perpendicular to c, with 52% of its kinetic energy on C (23% on C4 and 14% on C2) and 43% on Cs; and the lowest mode of the waves that double the cell, at q = (1/2, 1/2, 0), is 20 cm⁻¹, moving the atoms mostly along c, with 62% of its kinetic energy on C (21% on C3 and 21% on C4) and 31% on Cs. Under 40 cm⁻¹ the fit can be off by tens of cm⁻¹, and can hide a weak instability. A mode can be low because its atoms are heavy, so these shares needn't show which atom is held most loosely.", "At 300 K its phonons are strongly damped. Heat then also shifts their frequencies, which is left out, and can change the value by a third or more. The widths and the four-phonon share may be too high, and the conductivity too low, since the crystal has stiff bonds, with phonons up to 3164 cm⁻¹, and where such bonds swing, as in a molecular ion, this method can overstate four-phonon scattering. Hydrogen's zero-point motion is large, and its effect on the force constants is left out. In our test, r²SCAN gave LiH 1.5 times its measured conductivity, and NaH 3 times a pressed pellet's.", "In its harmonic spectrum, by frozen waves, a mode at Γ or on the zone's boundary is too soft, beside the calculation's noise, to be sure of its frequency or that it's real.", "The remaining notes are on the crystal's structure and ground state.", "Its volume ends 6% smaller than in the measured structure from which it began. The calculation leaves out thermal and zero-point expansion."]}, "run_times": {"this_property": ["Drawing of randomly displaced supercells: 4 s on 4 vCPUs (AMD EPYC).", "r²SCAN+rVV10 single point, 40 runs: from 10 s (138 atoms, 4 k-points) to 41 s (230 atoms, 9 k-points) on 16 vCPUs (AMD EPYC), summing to 13 min.", "r²SCAN DFPT permittivity and Born charges with their ground state (46 atoms, 3×3×3 k-mesh, further k-points of its own for the field's response): 17 s on 16 vCPUs (AMD EPYC).", "phono3py and FourPhonon, phonon Boltzmann transport with three-phonon scattering and randomly sampled four-phonon processes, after a fit of force constants to given forces (46 atoms, 90 three-phonon q-points): 5.0 min on 16 vCPUs (AMD EPYC).", "Together these used 4.9 vCPU-hours."]}}